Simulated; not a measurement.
{"formula": "CuBeGaSe3", "space_group": "Cm", "property": "Seebeck coefficient against doping and temperature", "of": {"carriers": "electrons"}, "method": {"name": "Boltzmann equation at a constant relaxation time, on HSE06's bands with spin–orbit coupling, as our own script fitted them to its levels and r²SCAN's", "program": "The DFT code and BoltzTraP2 26.3.1"}, "notes": ["BoltzTraP2 interpolated the bands from 438 k-points that symmetry leaves distinct, and misses further points near the edges by about 1 meV.", "Each mass is that of one parabolic band with as many electrons and the same conductivity or Seebeck coefficient.", "The values without an axis are for grains of all orientations side by side. In so low a symmetry the axes are the conductivity's principal ones, which are found anew at each doping and temperature.", "While one sign of carrier conducts, the coefficient depends on how the relaxation time changes with energy, and not on its length. The second set of values has scattering in proportion to the density of states, which in doped crystals missed measurements by more, nearly always falling short, and sometimes had the wrong sign.", "Doping only moves the Fermi level in the static crystal's bands, which is crude at 10²¹ per cm³. Phonon drag and polarons are left out, and whether the crystal can be so doped or so heated isn't calculated.", "The remaining notes are on the crystal's structure and ground state.", "r²SCAN puts Cu's and Ag's filled d levels too high, so such a compound's gap is typically 0.6 to 1.1 eV too narrow, and can close."], "caution": "Some of these results are doubtful; see the notes after them.", "structure": {"cell": {"a": 12.736, "b": 3.841, "c": 5.482, "beta": 115.42}, "sites": [["Cu", "2a", 0, 0, 0], ["Be", "2a", 0.3395, 0, 0.3417], ["Ga", "2a", 0.6694, 0, 0.6829], ["Se", "2a", 0.1771, 0, 0.4139], ["Se", "2a", 0.4933, 0, 0.7338], ["Se", "2a", 0.8373, 0, 0.1153]], "relaxed_in": "r²SCAN", "starting_structure": "a calculated one, made by putting other elements into a structure from the Materials Project or the Crystallography Open Database and relaxing it with the learned potential PET-OMat"}, "values": {"net_doping_per_cm3": [1e+18, 1e+19, 1e+20, 1e+21], "seebeck_coefficient_microvolt_per_K": {"300 K": [-281, -127, -73, null], "600 K": [-428, -251, -133, null], "900 K": [-529, -339, -184, null]}, "seebeck_coefficient_with_scattering_by_density_of_states_microvolt_per_K": {"300 K": [-218, -55, -16, null], "600 K": [-312, -128, -27, null], "900 K": [-388, -197, -58, null]}, "seebeck_coefficient_by_axis_microvolt_per_K": {"best conducting": {"300 K": [-285, -134, -81, null], "600 K": [-444, -268, -147, null], "900 K": [-550, -360, -201, null]}, "second": {"300 K": [-280, -125, -70, null], "600 K": [-422, -244, -126, null], "900 K": [-518, -328, -172, null]}, "third": {"300 K": [-277, -119, -60, null], "600 K": [-406, -227, -108, null], "900 K": [-496, -306, -153, null]}}, "conductivity_over_relaxation_time_1e18_per_ohm_m_s": {"300 K": [0.15, 1.4, 10, null], "600 K": [0.13, 1.2, 9.6, null], "900 K": [0.1, 1.0, 8.7, null]}, "conductivity_over_relaxation_time_by_axis_1e18_per_ohm_m_s": {"best conducting": {"300 K": [0.18, 1.7, 15, null], "600 K": [0.16, 1.6, 14, null], "900 K": [0.15, 1.5, 14, null]}, "second": {"300 K": [0.15, 1.4, 9.6, null], "600 K": [0.12, 1.2, 8.9, null], "900 K": [0.098, 0.95, 7.9, null]}, "third": {"300 K": [0.12, 1.0, 6.1, null], "600 K": [0.089, 0.82, 5.4, null], "900 K": [0.065, 0.62, 4.6, null]}}, "undoped_seebeck_coefficient_microvolt_per_K": {"900 K": -486}, "undoped_seebeck_coefficient_with_scattering_by_density_of_states_microvolt_per_K": {"900 K": -931}, "undoped_seebeck_coefficient_by_axis_microvolt_per_K": {"best conducting": {"900 K": -206}, "second": {"900 K": -756}, "third": {"900 K": -1017}}, "undoped_conductivity_over_relaxation_time_1e18_per_ohm_m_s": {"900 K": 0.00011}, "undoped_conductivity_over_relaxation_time_by_axis_1e18_per_ohm_m_s": {"best conducting": {"900 K": 0.00019}, "second": {"900 K": 8.9e-05}, "third": {"900 K": 5.3e-05}}, "undoped_carriers_of_each_sign_per_cm3": {"900 K": 770000000000000.0}, "fermi_level_above_the_conduction_band_bottom_eV": {"300 K": [-0.01, 0.08, 0.23, null], "600 K": [-0.1, 0.03, 0.21, null], "900 K": [-0.23, -0.05, 0.17, null]}, "conductivity_mass_in_electron_masses": {"300 K": [0.19, 0.2, 0.28, null], "600 K": [0.22, 0.24, 0.29, null], "900 K": [0.27, 0.28, 0.32, null]}, "seebeck_mass_in_electron_masses": {"300 K": [0.19, 0.23, 0.54, null], "600 K": [0.3, 0.34, 0.56, null], "900 K": [0.44, 0.46, 0.6, null]}, "highest_power_factor_over_relaxation_time_1e10_W_per_m_K2_s": {"300 K": 5.4, "600 K": 18, "900 K": 36}, "doping_at_that_power_factor_per_cm3": {"300 K": 1e+20, "600 K": 2e+20, "900 K": 4e+20}, "seebeck_coefficient_at_that_power_factor_microvolt_per_K": {"300 K": -66, "600 K": -95, "900 K": -113}, "with_a_coefficient_of_at_least_100_microvolt_per_K": {"highest_power_factor_over_relaxation_time_1e10_W_per_m_K2_s": {"300 K": 3.6, "600 K": 18}, "doping_at_that_power_factor_per_cm3": {"300 K": 3e+19, "600 K": 2e+20}, "seebeck_coefficient_at_that_power_factor_microvolt_per_K": {"300 K": -100, "600 K": -100}}, "gap_of_these_bands_eV": 1.78}, "ground_state": {"method": "r²SCAN", "program": "dft", "energy_above_hull_meV_per_atom": 27, "magnetic_order": "none"}, "notes_on_the_results": {"notes": ["The bands are r²SCAN's, corrected by a fit to HSE06's own levels at 50 k-points. Near the edges the fit misses a point that is left out of it by about 2 meV, on average.", "The bands have a gap of 1.78 eV, against a gap of 1.03 eV in r²SCAN with spin–orbit coupling.", "Within 0.3 eV of their bottom, the conduction bands have minima at Γ (one valley), at a point near k = (1.29, 0, −0.33) (2 valleys, with one spin, 0.14 eV higher) and at a point near k = (1.31, 0, −0.33) (2 valleys, with one spin, 0.16 eV higher). Here k is in the reciprocal axes of the conventional cell. Valleys with a barrier of under 15 meV between them count as one. Where the coupling parts the spins, a valley that is named for a point may lie beside it.", "The undoped values hang on the gap, and the coefficient above all on the assumption that electrons and holes have the same relaxation time. At 900 K they hold only for a perfect crystal, since a real one's defects can outnumber so few carriers. At 900 K the coefficient can be tens of μV/K off, since the sums count no state over 18 kT from the Fermi level. At 300 and 600 K the gap is too wide for the sums to give them.", "A null Seebeck coefficient at one doping is where the Fermi level would lie over 0.5 eV beyond the gap, which wasn't calculated.", "The highest power factor is sought among the dopings of 10¹⁷ to 10²¹ per cm³ that give the coefficient the carriers' own sign, and leave the Fermi level within 0.5 eV of the gap. At 300 and 600 K its coefficient is under 100 μV/K in size, so the carriers' own conduction of heat would leave a poor thermoelectric."], "on_the_method": {"known_error": "In our only tests with gaps over 1 eV in r²SCAN, on three oxides and TiCoSb, whose gaps reach 2.2 eV, it fell short of all 14 measured coefficients, typically by a third."}}, "run_times": {"this_property": ["r²SCAN+SOC single point with band energies, 4 runs (6 atoms, 72 k-points): from 20 s (bands at 104 k-points) to 26 s (bands at 133 k-points) on 16 vCPUs (AMD EPYC), summing to 90 s.", "r²SCAN+SOC single point with band energies, 3 runs (6 atoms, 72 k-points): from 26 s (bands at 24 k-points) to 37 s (bands at 18 k-points) on 4 vCPUs (AMD EPYC), summing to 97 s.", "Gaussian-process model of a hybrid's correction to the bands, 3 runs: 2 s each on 4 vCPUs (Intel Xeon), summing to 6 s.", "HSE06+SOC single point with band energies, 2 runs (6 atoms, 50 k-points, light settings): 1.7 min (bands at 14 k-points) and 1.8 min (bands at 18 k-points) on 16 vCPUs (AMD EPYC).", "BoltzTraP2, band interpolation and Boltzmann transport (6 atoms, 10 bands, 438 irreducible k-points): 34 s on 4 vCPUs (Intel Xeon).", "BoltzTraP2, band interpolation and search for valleys (6 atoms, 10 bands, 438 irreducible k-points): 25 s on 4 vCPUs (Intel Xeon).", "Together these used 91 vCPU-minutes."]}}